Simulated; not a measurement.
{"formula": "Rb3HTe", "space_group": "Pm-3m", "property": "refractive index and optical absorption", "method": {"name": "r²SCAN+rVV10 by independent particles, moved to HSE06's gap, without excitons, local fields, phonons or spin–orbit coupling", "program": "dft", "known_error": "In our tests on 54 crystals with direct gaps over 1.2 eV, it missed the refractive index measured below the gap by 3% on average, while Abbe numbers were about a quarter too high, and absorption near the edge was often only half the measured."}, "notes": ["The onsets share the error of HSE06's gap. In our tests on 150 semiconductors to which it gave 1 to 4 eV, HSE06 missed the measured gap by 0.3 eV on average, and was up to about 1 eV too narrow in ionic ones.", "The remaining notes are on the crystal's structure and ground state.", "The gap in r²SCAN+rVV10 is typically 20 to 30% too narrow, by our tests.", "With spin–orbit coupling a gap in r²SCAN+rVV10 is usually too narrow, so it needn't be nearer the real one than the gap without."], "caution": "Some of these results are doubtful; see the notes after them.", "structure": {"cell": {"a": 5.544}, "sites": [["Rb", "3c", 0, 0.5, 0.5], ["H", "1b", 0.5, 0.5, 0.5], ["Te", "1a", 0, 0, 0]], "relaxed_in": "r²SCAN+rVV10", "starting_structure": "a calculated one from the Alexandria database"}, "values": {"refractive_index_at_long_wavelengths": 1.95, "electronic_permittivity": 3.79, "refractive_index_at_589_nm": 2.06, "abbe_number": 11, "onset_of_direct_absorption_at_1_per_μm_eV": 3.58, "onset_above_band_gap_eV": 0.02, "onset_of_direct_absorption_at_10_per_μm_eV": 3.81, "direct_absorption_at_589_nm_per_μm": 0, "efficiency_of_an_ideal_solar_cell_0.5_μm_thick_by_direct_absorption_percent": 1.0}, "ground_state": {"method": "r²SCAN+rVV10", "program": "dft", "energy_above_hull_meV_per_atom": 0, "magnetic_order": "none"}, "notes_on_the_results": {"notes": ["Every transition is moved up by 0.29 eV, which makes the least direct gap 3.56 eV, as in HSE06. That is also its band gap.", "The transition across r²SCAN+rVV10's least direct gap, at Γ, is allowed: its Kane energy 2|p|²/m is 6.60 eV, as a mean over polarisations. That is summed over the 3 transitions within about 0.03 eV of the lowest. Another strong transition lies only 0.15 eV higher, and isn't counted.", "Up to 11 eV, the mean ε₂, smoothed by 0.1 eV, has peaks of 7.8 at 4.8 eV, 4.6 at 6.3 eV and 3.0 at 7.6 eV.", "Spin–orbit coupling, which is left out, narrows the least direct gap by 0.24 eV, and may move the onsets by as much."]}, "run_times": {"this_property": ["HSE06 single point (5 atoms, 32 k-points): 4 s on 16 vCPUs (AMD EPYC).", "r²SCAN+rVV10 single point with independent-particle optics (5 atoms, 5×5×5 k-mesh, 52 bands, k·p interpolation between the k-points): 13 s on 4 vCPUs (AMD EPYC).", "r²SCAN+rVV10 single point with independent-particle optics (5 atoms, 5×5×5 k-mesh, 1 k-point for the optics, 13 empty bands): 7 s on 4 vCPUs (AMD EPYC).", "Together these used 2.4 vCPU-minutes."]}}